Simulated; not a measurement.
{"formula": "Ag4Sb", "space_group": "I4/m", "property": "relaxed structure and formation energy", "method": {"name": "r²SCAN", "program": "dft", "known_error": "On compounds other than oxides and halides in our tests, it missed measured formation enthalpies by 0.06 eV per atom and volumes by 1.6% on average. Its competing phases and elements may have used any of our builds. Put on one zero, their energies agreed within 0.13 meV per atom in nine of ten, but about one magnetic run in fifty ended in another state."}, "notes": ["A learned potential took the relaxation's first steps, and DFT finished it. No distortion of lower symmetry was looked for, except any that an order of spins or orbitals brings, so the crystal may be unstable against one.", "The values with spin–orbit coupling rest on a further run, with no atom moved. All the others leave it out.", "The hull is built from a list of measured and predicted phases of these elements, in the same method. Most of those were relaxed by a learned potential and then loosely by DFT, which in a few left the potential's cell as it was.", "In our tests the cohesive energies of 22 transition metals missed by 0.4 eV per atom on average, and a compound carries its elements' errors in proportion.", "The states at the Fermi level are averaged over about 0.1 eV.", "The formation energy is relative to fcc Ag and rhombohedral Sb.", "Our list of phases has no other structure of this formula, so none was compared."], "structure": {"cell": {"a": 6.682, "c": 4.254}, "sites": [["Ag", "8h", 0.1926, 0.3997, 0], ["Sb", "2a", 0, 0, 0]], "relaxed_in": "r²SCAN", "before_relaxation": {"source": "a calculated one from the Alexandria database", "space_group": "I4/m", "cell": {"a": 6.715, "c": 4.325}, "sites": [["Ag", "8h", 0.1942, 0.3995, 0], ["Sb", "2a", 0, 0, 0]]}}, "values": {"formation_energy_eV_per_atom": 0.054, "energy_above_hull_meV_per_atom": 54, "cohesive_energy_eV_per_atom": 2.75, "band_gap_eV": 0.0, "states_at_fermi_level_per_eV_per_atom": 0.29, "unenhanced_sommerfeld_coefficient_mJ_per_K2_per_mol_of_atoms": 0.69, "density_g_per_cm3": 9.67, "volume_Å3_per_atom": 18.99, "magnetic_order": "none", "formation_energy_with_spin_orbit_eV_per_atom": 0.055, "band_gap_with_spin_orbit_eV": 0.0, "states_at_fermi_level_with_spin_orbit_per_eV_per_atom": 0.29, "dimensions_of_bonding": 3, "is_polar": false, "nearest_neighbours_Å": {"Ag–Ag": 2.9, "Ag–Sb": 2.96}, "neighbours": {"Ag": "9 Ag at 2.90 to 3.06 Å and 3 Sb (1 at 2.96 and 2 at 3.03 Å) [cuboctahedron]", "Sb": "12 Ag (4 at 2.96 and 8 at 3.03 Å) [cuboctahedron]"}, "lowest_mixture_of_other_formulas": [{"formula": "Ag", "share_of_atoms": 0.8}, {"formula": "Sb", "share_of_atoms": 0.2}], "energy_above_that_mixture_meV_per_atom": 54}, "notes_on_the_results": {"notes": ["The relaxed crystal is itself among the listed phases, one from Alexandria.", "No lower state came from starting with parallel or opposed spins."]}, "run_times": {"relaxation_and_ground_state": ["The learned potential PET-MAD, first guess at the structure, which DFT may not use (5 atoms): 8 s on 4 vCPUs (AMD EPYC).", "r²SCAN single point, 8 runs: from 5 s (5 atoms, 320 k-points, light settings) to 22 s (10 atoms, 160 k-points, spin-polarised, light settings) on 4 vCPUs (AMD EPYC), summing to 89 s.", "r²SCAN single point, 2 runs (10 atoms, spin-polarised, light settings): 12 s (160 k-points) and 18 s (180 k-points) on 16 vCPUs.", "r²SCAN relaxation (5 atoms, 384 k-points, 5 steps): 15 s on 4 vCPUs (AMD EPYC).", "r²SCAN relaxation (5 atoms, 1,215 k-points, 6 steps): 10 s on 16 vCPUs (AMD EPYC).", "r²SCAN single point with band energies (5 atoms, 500 k-points, bands at 366 k-points): 18 s on 4 vCPUs (AMD EPYC).", "r²SCAN single point with density of states (5 atoms, 7×7×7 k-mesh, 14×14×14 k-mesh for the density of states): 21 s on 4 vCPUs (AMD EPYC).", "r²SCAN+SOC single point with density of states (5 atoms, 7×7×7 k-mesh, 14×14×14 k-mesh for the density of states): 16 s on 16 vCPUs (AMD EPYC).", "Together these used 25 vCPU-minutes."]}}